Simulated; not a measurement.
{"material": "amorphous SiO₂/largely crystalline HfO₂ with an oxide layer of 50% Lu and 50% Y", "family": "dipole layers between amorphous silica and largely crystalline hafnia", "design": {"dopant": "Lu", "codopant": "Y", "share": 50}, "added_cations_1e14_per_cm2": {"Lu": 3.63, "Y": 3.63}, "method": "Learned potentials made this structure. NEP89 quenched the two films, and PET-MAD relaxed them, and then, with every mass set to 25 u, melted the middle of the stack at 5000 K, held it at 3200 K for 4.5 ps, cooled it to 1400 K in 9 ps and then to 100 K, and relaxed it. r²SCAN at 500 eV (PAW, Γ point, dipole correction) then relaxed it for up to 12 steps, towards 0.12 eV/Å. Atoms tagged 0 stayed where the potentials put them, and those tagged 2 moved as one body. The undoped stacks' and crystalline oxides' values were calculated beforehand in the DFT code, with the same PAW files. A threshold shift is the vacuum step of a blank, which is the same stack with a layer of HfO₂, less this stack's.", "check_against_measurements": "This method missed its check: for six elements, differences between mean shifts were 0.32 V off, where 0.25 was allowed and predicting no change gives 0.44. That supports a large change's direction, and not its size. The other quantities are unchecked. No measured shift was compared for Lu. Measured with Y alone, in other stacks: −0.14 V for 0.1 nm of its oxide, and −0.22 V for 0.7 nm (Zheng et al., IEEE Transactions on Electron Devices, 2022).", "limits": "There is no silicon channel, gate metal or fixed charge, and the layer was put at the interface by hand. The potentials have no explicit long-range electrostatics. PET-MAD's energies favour large dipoles more than r²SCAN's do, so it probably exaggerates differences between layers. The slab's free faces can set its gap. The melt's height is fixed by an assumed volume for each oxide, which the added thickness mostly repeats.", "note": "This is one small glass. Its step scatters from glass to glass by 0.6 to 1.2 V, depending on the layer, so only the mean of many is a prediction. A state's shares are as the DFT code divides it among the atoms, and another division would give other shares.", "zero_of_the_shifts": "The blank only adds HfO₂ to HfO₂, which should shift nothing, yet its vacuum step lies 0.26 ± 0.05 V from that of the stack with no layer, for an unknown cause. So the zero of these shifts is unsure by about that much, and those from the blank were mostly more negative than the measured ones.", "threshold_shift_of_all_cells_V": {"mean": -0.373, "standard_error": 0.077, "cells": 128, "mean_from_the_stack_with_no_layer": -0.108}, "r2SCAN": {"vacuum_step_hafnia_less_silica_eV": -0.667, "slab_gap_eV": 4.294, "highest_filled_state_shares": {"Si": 0.01, "O": 0.94, "Hf": 0.02, "Lu": 0.01, "Y": 0.01}, "lowest_empty_state_shares": {"Si": 0.01, "O": 0.48, "Hf": 0.48, "Lu": 0.03, "Y": 0.01}, "threshold_shift_V": -0.938, "largest_force_left_eV_per_angstrom": 0.105, "dopants": {"Lu": {"effective_coordination_number": 5.26, "oxygen_bond_angstrom": 2.225, "share_of_its_oxygens_on_Si": 0.44, "share_of_its_oxygens_on_Hf": 0.5}, "Y": {"effective_coordination_number": 5.66, "oxygen_bond_angstrom": 2.283, "share_of_its_oxygens_on_Si": 0.28, "share_of_its_oxygens_on_Hf": 0.67}}, "Si_O_Si_bridges": 43, "oxygens_on_one_Si": 10, "O_O_bonds": 0}, "structure_from_the_learned_potentials": {"cell_angstrom": [10.5, 10.5, 29.0], "elements": "Si Si O O Si O O Si O Si Si Si O O O O Si Si O O O O Si O O O O O Si O Si O O O O O Si O Si O Si O O O O O O O O O Si O Si Si Si Si O Si O O O O O Si Si O O O O O O Si O Hf O Hf O O O O O O O O O Hf O Hf Hf O O O O O O Hf Hf O Hf Hf O O O O O O Hf Hf O Hf Hf Hf O O Hf O Hf O O Hf O Hf O O Hf Hf O Hf O O O O O O Hf O O O O Hf O Hf O O O Lu Y O Y O O O O O Y O Lu Lu O O O O Y Lu", "tags": "01100001000110100010110101011010010101101011100000010111000111101101010122212111112121121221121211112112222111212221222222221211222111221122111111111111111111111111", "positions_angstrom": [[4.136, 7.156, 6.483], [7.639, 0.342, 11.714], [6.035, 0.103, 11.942], [8.192, 3.64, 8.802], [0.783, 10.255, 6.135], [3.46, 0.611, 9.167], [5.888, 6.121, 8.702], [2.762, 6.591, 10.891], [10.328, 5.417, 8.08], [1.398, 2.364, 6.629], [1.23, 7.497, 6.054], [7.899, 7.247, 13.451], [8.136, 9.612, 10.756], [1.045, 3.868, 6.205], [2.788, 2.64, 10.574], [9.166, 0.664, 9.0], [3.33, 0.616, 7.56], [4.938, 7.411, 9.099], [8.342, 7.282, 11.901], [4.761, 0.127, 7.021], [4.726, 4.683, 13.303], [7.911, 5.619, 13.813], [5.347, 4.935, 7.68], [0.702, 1.178, 13.46], [4.253, 4.158, 8.589], [8.67, 8.302, 14.435], [7.31, 9.97, 7.236], [1.442, 6.583, 9.961], [9.189, 8.392, 11.047], [4.71, 5.647, 6.364], [8.482, 3.133, 10.341], [0.608, 2.029, 8.01], [0.932, 1.259, 5.5], [1.125, 0.657, 10.276], [3.703, 7.352, 8.042], [5.242, 3.405, 11.041], [5.804, 9.42, 7.305], [3.385, 0.325, 11.801], [8.287, 4.231, 12.992], [8.168, 1.87, 6.855], [0.022, 1.472, 9.41], [9.794, 10.191, 6.732], [4.6, 10.034, 14.164], [7.732, 1.801, 10.918], [3.122, 5.005, 10.944], [0.265, 6.257, 5.611], [1.03, 7.616, 7.684], [5.348, 8.243, 6.236], [2.071, 10.156, 7.154], [5.714, 8.797, 8.808], [7.937, 3.423, 7.228], [10.097, 2.723, 10.374], [8.584, 0.428, 7.479], [2.7, 0.991, 10.51], [3.917, 3.817, 10.188], [1.988, 6.988, 13.838], [6.418, 3.913, 7.051], [10.377, 4.962, 6.518], [2.784, 7.264, 5.626], [4.162, 7.338, 10.495], [3.284, 6.75, 14.902], [8.296, 4.387, 11.34], [6.963, 3.297, 13.235], [0.256, 6.779, 8.849], [5.431, 3.406, 12.695], [10.37, 8.921, 11.989], [2.973, 2.084, 6.93], [9.608, 7.631, 9.626], [0.846, 8.879, 5.284], [9.678, 3.607, 13.419], [8.918, 4.305, 6.273], [4.702, 0.371, 12.795], [3.337, 0.282, 23.652], [9.957, 7.28, 22.188], [5.823, 2.031, 21.888], [8.217, 5.476, 19.505], [5.82, 5.53, 21.895], [4.313, 9.11, 18.037], [0.558, 3.87, 16.288], [9.626, 3.802, 20.053], [4.436, 7.342, 20.02], [8.423, 0.248, 13.124], [0.572, 9.028, 21.896], [1.762, 8.686, 17.783], [0.569, 5.531, 21.902], [0.406, 7.203, 18.477], [7.202, 0.452, 19.458], [2.044, 2.031, 23.28], [5.628, 0.19, 18.261], [8.585, 3.779, 23.657], [8.546, 2.036, 21.693], [7.165, 3.527, 19.206], [1.739, 2.152, 17.924], [3.299, 2.038, 21.696], [6.79, 5.62, 17.907], [9.956, 3.78, 22.185], [0.428, 3.789, 18.277], [2.501, 3.041, 14.589], [3.034, 2.013, 19.506], [8.495, 2.024, 19.608], [5.822, 9.029, 21.893], [5.94, 0.514, 16.289], [1.905, 3.806, 19.787], [3.297, 9.028, 21.7], [3.335, 3.78, 23.655], [8.543, 5.529, 21.7], [2.043, 5.529, 23.285], [2.996, 9.016, 19.597], [1.959, 0.237, 19.66], [8.303, 9.01, 19.54], [2.042, 9.029, 23.283], [10.211, 9.911, 13.816], [8.585, 0.283, 23.647], [8.584, 7.28, 23.658], [7.292, 9.029, 23.281], [1.846, 7.274, 19.927], [9.96, 0.281, 22.18], [6.144, 3.779, 23.706], [3.294, 5.529, 21.698], [7.294, 2.031, 23.277], [3.334, 7.279, 23.653], [4.71, 0.281, 22.182], [6.146, 0.282, 23.706], [0.894, 3.779, 23.712], [2.984, 5.557, 19.616], [7.292, 5.529, 23.283], [7.168, 7.281, 19.757], [5.446, 4.046, 18.114], [0.897, 0.281, 23.706], [0.894, 7.282, 23.716], [6.144, 7.281, 23.709], [6.924, 9.014, 17.878], [4.448, 0.286, 20.026], [9.657, 0.214, 20.023], [4.706, 3.78, 22.181], [8.546, 9.026, 21.698], [9.632, 5.569, 18.129], [1.304, 5.521, 13.944], [0.572, 2.032, 21.893], [4.706, 7.278, 22.182], [1.684, 5.597, 17.904], [5.684, 7.336, 18.292], [9.659, 7.246, 20.1], [9.645, 2.087, 18.003], [9.629, 8.768, 18.087], [4.327, 1.852, 15.565], [0.391, 0.094, 18.067], [4.599, 2.047, 18.022], [1.164, 3.302, 12.815], [10.299, 10.48, 15.78], [4.438, 3.869, 19.936], [2.748, 0.545, 16.044], [6.349, 7.614, 13.776], [5.433, 7.674, 16.223], [0.947, 1.812, 15.606], [4.792, 4.018, 16.127], [6.714, 9.166, 15.387], [5.371, 5.969, 14.833], [4.264, 5.722, 18.058], [1.372, 8.376, 14.432], [4.779, 1.981, 13.288], [2.466, 7.222, 12.32], [3.159, 8.959, 15.916], [2.353, 4.817, 15.767]]}, "structure_after_r2SCAN": {"cell_angstrom": [10.5, 10.5, 29.0], "elements": "Si Si O O Si O O Si O Si Si Si O O O O Si Si O O O O Si O O O O O Si O Si O O O O O Si O Si O Si O O O O O O O O O Si O Si Si Si Si O Si O O O O O Si Si O O O O O O Si O Hf O Hf O O O O O O O O O Hf O Hf Hf O O O O O O Hf Hf O Hf Hf O O O O O O Hf Hf O Hf Hf Hf O O Hf O Hf O O Hf O Hf O O Hf Hf O Hf O O O O O O Hf O O O O Hf O Hf O O O Lu Y O Y O O O O O Y O Lu Lu O O O O Y Lu", "tags": "01100001000110100010110101011010010101101011100000010111000111101101010122212111112121121221121211112112222111212221222222221211222111221122111111111111111111111111", "positions_angstrom": [[4.136, 7.156, 6.483], [7.441, 0.33, 11.458], [5.822, 0.189, 11.62], [8.192, 3.64, 8.802], [0.783, 10.255, 6.135], [3.46, 0.611, 9.167], [5.888, 6.121, 8.702], [2.744, 6.614, 10.866], [10.328, 5.417, 8.08], [1.398, 2.364, 6.629], [1.23, 7.497, 6.054], [7.682, 7.199, 13.372], [7.926, 9.587, 10.515], [1.045, 3.868, 6.205], [2.71, 2.653, 10.498], [9.166, 0.664, 9.0], [3.33, 0.616, 7.56], [4.938, 7.411, 9.099], [7.96, 7.325, 11.766], [4.761, 0.127, 7.021], [4.576, 4.669, 13.265], [8.094, 5.644, 13.719], [5.347, 4.935, 7.68], [0.448, 1.119, 13.151], [4.253, 4.158, 8.589], [8.347, 8.396, 14.256], [7.31, 9.97, 7.236], [1.42, 6.606, 9.948], [8.918, 8.33, 10.9], [4.71, 5.647, 6.364], [8.448, 3.132, 10.32], [0.608, 2.029, 8.01], [0.932, 1.259, 5.5], [1.086, 0.623, 10.222], [3.703, 7.352, 8.042], [5.178, 3.412, 11.015], [5.804, 9.42, 7.305], [3.215, 0.346, 11.788], [8.245, 4.208, 12.993], [8.168, 1.87, 6.855], [0.003, 1.466, 9.389], [9.794, 10.191, 6.732], [4.552, 9.92, 13.902], [7.62, 1.815, 10.746], [3.06, 5.019, 10.901], [0.265, 6.257, 5.611], [1.03, 7.616, 7.684], [5.348, 8.243, 6.236], [2.071, 10.156, 7.154], [5.714, 8.797, 8.808], [7.937, 3.423, 7.228], [10.075, 2.71, 10.371], [8.584, 0.428, 7.479], [2.637, 1.0, 10.461], [3.863, 3.829, 10.166], [1.576, 7.057, 13.602], [6.418, 3.913, 7.051], [10.377, 4.962, 6.518], [2.784, 7.264, 5.626], [4.162, 7.33, 10.492], [2.728, 6.779, 14.788], [8.328, 4.365, 11.34], [6.861, 3.357, 13.194], [0.256, 6.779, 8.849], [5.336, 3.429, 12.666], [10.101, 8.859, 11.826], [2.973, 2.084, 6.93], [9.498, 7.544, 9.547], [0.846, 8.879, 5.284], [9.527, 3.371, 13.435], [8.918, 4.305, 6.273], [4.606, 0.388, 12.643], [2.491, 0.444, 23.359], [9.111, 7.441, 21.896], [4.977, 2.192, 21.596], [7.459, 5.641, 19.205], [4.974, 5.691, 21.603], [3.573, 9.255, 17.811], [-0.106, 4.012, 15.988], [8.836, 3.968, 19.76], [3.607, 7.491, 19.743], [8.151, 0.258, 12.886], [-0.275, 9.19, 21.604], [1.023, 8.847, 17.505], [-0.277, 5.692, 21.609], [-0.367, 7.366, 18.158], [6.412, 0.632, 19.215], [1.198, 2.192, 22.988], [4.88, 0.342, 18.008], [7.739, 3.94, 23.364], [7.7, 2.197, 21.4], [6.397, 3.708, 18.948], [0.998, 2.241, 17.57], [2.453, 2.199, 21.404], [6.017, 5.787, 17.575], [9.11, 3.941, 21.893], [-0.354, 3.923, 17.944], [2.04, 3.166, 14.348], [2.238, 2.139, 19.205], [7.72, 2.184, 19.328], [4.975, 9.19, 21.6], [5.365, 0.676, 16.097], [1.108, 3.94, 19.436], [2.451, 9.189, 21.407], [2.489, 3.941, 23.362], [7.697, 5.69, 21.408], [1.197, 5.69, 22.992], [2.186, 9.171, 19.317], [1.148, 0.392, 19.386], [7.542, 9.164, 19.261], [1.196, 9.19, 22.991], [9.893, 9.911, 13.595], [7.739, 0.444, 23.354], [7.738, 7.441, 23.366], [6.446, 9.19, 22.988], [1.02, 7.427, 19.643], [9.114, 0.442, 21.887], [5.298, 3.94, 23.414], [2.448, 5.69, 21.406], [6.448, 2.192, 22.984], [2.488, 7.44, 23.361], [3.863, 0.442, 21.89], [5.3, 0.443, 23.414], [0.048, 3.94, 23.42], [2.174, 5.719, 19.321], [6.446, 5.69, 22.991], [6.371, 7.413, 19.503], [4.686, 4.188, 17.926], [0.05, 0.442, 23.414], [0.048, 7.443, 23.424], [5.298, 7.442, 23.416], [6.179, 9.156, 17.675], [3.628, 0.454, 19.742], [8.855, 0.374, 19.729], [3.86, 3.941, 21.888], [7.7, 9.187, 21.406], [8.869, 5.708, 17.818], [0.843, 5.624, 13.576], [-0.274, 2.193, 21.6], [3.86, 7.439, 21.89], [0.922, 5.776, 17.603], [4.907, 7.492, 18.069], [8.854, 7.398, 19.78], [8.866, 2.255, 17.714], [8.853, 8.933, 17.778], [3.782, 2.027, 15.353], [-0.381, 0.266, 17.765], [3.855, 2.199, 17.764], [0.915, 3.236, 12.488], [9.8, 10.619, 15.519], [3.623, 4.03, 19.677], [2.264, 0.642, 15.632], [6.128, 7.352, 13.824], [4.728, 7.899, 16.003], [0.343, 1.976, 15.236], [4.126, 4.148, 15.955], [6.2, 9.234, 15.206], [4.799, 6.029, 14.865], [3.498, 5.876, 17.786], [0.938, 8.439, 14.186], [4.67, 1.98, 13.214], [2.387, 7.328, 12.238], [2.584, 9.063, 15.724], [1.711, 4.93, 15.544]]}, "run_times": ["melt and quench of 2 cells with the learned potential PET-MAD, 64 runs (164 atoms): 2,047 to 5,212 s each on 4 vCPUs (AMD EPYC, Intel Xeon).", "r²SCAN relaxation, 128 runs (164 atoms): 135 to 1,045 s each on 16 vCPUs (AMD EPYC, Intel Xeon).", "HSE06 single point, 4 runs (164 atoms): 810 to 1,024 s each on 16 vCPUs (Intel Xeon)."]}